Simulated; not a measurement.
{"formula": "MgNiSnO4", "space_group": "Imma", "property": "orbital make-up of the electronic states", "method": {"name": "r²SCAN+U (U = 2.4 eV on Ni), with Löwdin's projections of the states", "program": "our DFT code", "known_error": "In our tests on eleven compounds of Cr to Ni, VASP's U, which acts on other orbitals than our DFT code's, gave the d states 1 to 9 points more of the valence edge, in one made the lowest empty state another band's, and moved the d states' centre up by up to 0.4 eV and the anion's p down by up to 0.6 in the five where those were compared, while another choice of orbitals often changes a share by 10 to 60% of itself."}, "notes": ["Our DFT code projects the states on free atoms' orbitals, made orthogonal by Löwdin's method, and our own script averages over energy, so counts and shares are approximate.", "A shell's centre is the mean energy of the middle 80% of its filled states, over all its element's atoms, and its marks are the means around their 10% and 90% points. Its count includes its share of the bonds, so a formally empty shell has one too.", "What a shell has below the lowest energy that is counted, as in the 2s bands of N, O and F, is left out, so its count can be short.", "Energies are from the valence-band top, and states are counted down to −12 eV, or −17 for Sn 5s. A shell may have gaps between its marks, so its centre is a mean and needn't be a level. Weight in a distant band can pull a mark far out, and the centre too.", "The U lowers the filled states of the shell that it acts on and raises the empty ones, so these figures depend on its size.", "The shares of the highest filled and the lowest empty state are means over any states that are degenerate with them. Those within 0.3 eV can differ, since a flatter band nearby can outweigh that state.", "These states are calculated without spin–orbit coupling, which would split Sn 5p.", "The remaining notes are on the crystal's structure and ground state.", "In our tests on oxides of divalent Mn or Ni, the gap in r²SCAN with a U was mostly too narrow, by up to 1.8 eV.", "r²SCAN+U can choose the wrong magnetic order, or give one to a crystal that really has none."], "caution": "Some of these results are doubtful; see the notes after them.", "structure": {"cell": {"a": 6.034, "b": 6.218, "c": 8.562}, "sites": [["Mg", "4e", 0, 0.25, 0.6344], ["Ni", "4c", 0.25, 0.25, 0.25], ["Sn", "4a", 0, 0, 0], ["O", "8h", 0, 0.0173, 0.2369], ["O", "8i", 0.2327, 0.25, 0.0035]], "relaxed_in": "r²SCAN+U (U = 2.4 eV on Ni)", "starting_structure": "a calculated one from the Alexandria database"}, "values": {"filled_shells": {"Ni 3d": {"electrons_per_atom": 8.2, "centre_eV": -2.65, "lower_mark_eV": -5.2, "upper_mark_eV": -1.1}, "Sn 5s": {"electrons_per_atom": 0.6, "centre_eV": -7.12, "lower_mark_eV": -7.6, "upper_mark_eV": -5.0}, "Sn 5p": {"electrons_per_atom": 0.9, "centre_eV": -4.83, "lower_mark_eV": -5.8, "upper_mark_eV": -2.8}, "O 2p": {"electrons_per_atom": 5.2, "centre_eV": -3.24, "lower_mark_eV": -5.8, "upper_mark_eV": -1.3}}, "shares_within_0.3_eV_of_the_valence_band_top_percent": {"O 2p": 75, "Ni 3d": 23, "the rest": 2}, "shares_within_0.3_eV_of_the_conduction_band_bottom_percent": {"Sn 5s": 24, "O 2p": 14, "Ni 3d": 1, "Sn 5p": 1, "the rest": 61}, "shares_of_the_highest_filled_state_percent": {"O 2p": 76, "Ni 3d": 22, "the rest": 1}, "shares_of_the_lowest_empty_state_percent": {"Sn 5s": 24, "O 2p": 11, "Ni 3d": 1, "the rest": 65}}, "ground_state": {"method": "r²SCAN+U", "program": "our DFT code", "energy_above_hull_meV_per_atom": 12, "magnetic_order": "antiferromagnetic"}, "notes_on_the_results": {"notes": ["The rest of the states lies in shells that aren't named, such as most elements' outer s, or in no orbital, as between the atoms. At the conduction-band bottom it is so large that the named shells are a poor description. Most metals' empty p shells aren't projected on, so their neighbours' counts and shares take in part of that weight."]}, "run_times": {"this_property": ["Our DFT code, r²SCAN+U single point with density of states (28 atoms, 48 k-points, 567-point k-mesh for the density of states, spin-polarised): 87 s on 16 vCPUs (AMD EPYC)."]}}